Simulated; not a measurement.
{"formula": "Cs2CeSc2S6", "space_group": "C2/m", "property": "spin–orbit splittings at the band edges", "method": {"name": "r²SCAN with spin–orbit coupling", "program": "dft", "known_error": "In our tests on 11 semiconductors with no atom heavier than tellurium, r²SCAN's split-off energies were typically 5% under the measured ones (in Carrier and Wei, arXiv:cond-mat/0403409), while its gaps are usually too narrow, and its spin splittings have had only one test against measurement (Sakano et al., arXiv:1205.3005)."}, "notes": ["The bands, and so the gap, were made self-consistent with spin–orbit coupling, with no atom moved.", "The crystal has an inversion, which with time reversal keeps every level twofold, so no band's spins are split.", "The remaining notes are on the crystal's structure and ground state.", "r²SCAN leaves the 4f electron of trivalent Ce at the Fermi level, which can make an insulator a metal. A partly filled 4f shell has several states in r²SCAN, and a calculation can end in one that is up to 0.1 eV per atom above the lowest.", "The gap in r²SCAN+rVV10 is typically 20 to 30% too narrow, by our tests."], "caution": "The crystal's structure or ground state is in some doubt; see the notes after the results.", "values": {"r²SCAN_gap_without_the_coupling_eV": 1.41, "r²SCAN_gap_with_the_coupling_eV": 1.33, "valence_top_at": "Γ", "conduction_bottom_at": "Γ", "valence_spin_splitting_meV": 0, "valence_spin_splitting_coefficient_α_eV_Å": 0, "conduction_spin_splitting_meV": 0, "conduction_spin_splitting_coefficient_α_eV_Å": 0}, "structure": {"cell": {"a": 6.681, "b": 11.645, "c": 8.432, "beta": 105.25}, "sites": [["Cs", "4g", 0, 0.1658, 0], ["Ce", "2c", 0, 0, 0.5], ["Sc", "4h", 0, 0.3333, 0.5], ["S", "4i", 0.2888, 0, 0.3253], ["S", "8j", 0.23, 0.1728, 0.6737]], "relaxed_in": "r²SCAN+rVV10", "starting_structure": "a calculated one from the Alexandria database"}, "ground_state": {"method": "r²SCAN+rVV10", "program": "dft", "energy_above_hull_meV_per_atom": 10, "magnetic_order": "none"}, "notes_on_the_results": {"notes": ["Without the coupling, the valence edge at Γ has three levels within 263 meV. With it, the second pair of levels there lies 49 meV lower than the first, and the third 276 meV lower. The closest fit to one threefold level has a split-off energy of 63 meV. That doesn't count as a value, since unrelated levels can fit an energy so far under their spread by chance.", "Without the coupling, the conduction edge isn't a threefold level that lies clear of the other bands, so it gets no split-off energy.", "The remaining notes are on the crystal's structure and ground state.", "Its Ce comes out tetravalent, with no moment, which is doubtful in a compound without N, O, F or Cl: in our tests Ce was trivalent in all 30 such compounds that had a gap and a measured structure, though most of their formulas ask for that. So the real crystal, if it exists, may have moments on Ce, and then a narrower gap or none, whatever the method's usual error."]}, "run_times": {"this_property": ["r²SCAN single point, 2 runs (11 atoms): 10 s (30 k-points) and 12 s (120 k-points) on 4 vCPUs.", "r²SCAN single point with band energies (11 atoms, 30 k-points, bands at 76 k-points): 6 s on 16 vCPUs (AMD EPYC).", "r²SCAN single point with band energies (11 atoms, 30 k-points, bands at 52 k-points): 9 s on 4 vCPUs (AMD EPYC).", "r²SCAN+SOC single point with band energies (11 atoms, 30 k-points, with a search for the band edges over many further k-points): 15 s on 16 vCPUs (Intel Xeon).", "Together these used 7.7 vCPU-minutes."]}}